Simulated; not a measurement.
{"formula": "RbCaBr3", "space_group": "Pnma", "property": "band gap under pressure", "method": {"name": "r²SCAN+rVV10, from cells of slightly less and more volume with the shape and atoms relaxed, at 0 K", "program": "dft", "known_error": "In our tests of r²SCAN on nine mostly stiff crystals without moments, the gap's dE/d ln V was on average 1.0 eV from the measured one and its dE/dP 7 meV per GPa, though a soft crystal's error per GPa can be many times that."}, "notes": ["The remaining notes are on the crystal's structure and ground state.", "The gap of a halide in r²SCAN+rVV10 is typically 25 to 35% too narrow, by our tests."], "caution": "Some of these results are doubtful; see the notes after them.", "structure": {"cell": {"a": 8.028, "b": 11.119, "c": 7.648}, "sites": [["Rb", "4c", 0.0708, 0.25, 0.477], ["Ca", "4a", 0, 0, 0], ["Br", "4c", 0.4865, 0.25, 0.5843], ["Br", "8d", 0.1984, 0.5424, 0.6938]], "relaxed_in": "r²SCAN+rVV10", "starting_structure": "a calculated one from the Materials Cloud three-dimensional crystals database, as copied in the data set Massive Atomic Diversity"}, "values": {"gap_slope_with_pressure_meV_per_GPa": null, "gap_slope_with_log_volume_eV": null, "least_direct_gap_slope_with_log_volume_eV": null, "hydrostatic_bulk_modulus_GPa": 22.2}, "ground_state": {"method": "r²SCAN+rVV10", "program": "dft", "energy_above_hull_meV_per_atom": 6, "band_gap_eV": 5.39, "magnetic_order": "none"}, "notes_on_the_results": {"notes": ["With 2% less and more volume (steps of 0.02 in ln V), and the shape and atoms relaxed, the pressure changes by +0.46 and −0.43 GPa, which is a bulk modulus of 22.2 GPa. Each 1% of volume changes a by 0.18%, b by 0.27% and c by 0.55%.", "The r²SCAN+rVV10 gap changes by +58 meV when squeezed and by −79 meV when stretched. Those make no single slope. The squeezed side alone gives a dE/d ln V of −2.89 eV and the stretched side −3.97, and neither counts as a result.", "The least direct gap changes by +50 meV when squeezed and by −58 meV when stretched. Those make no single slope. The squeezed side alone gives a dE/d ln V of −2.49 eV and the stretched side −2.91, and neither counts as a result.", "The remaining notes are on the crystal's structure and ground state.", "The crystal lies 6 meV per atom above another structure of this formula, one built by analogy with a form of KCaBr₃, in space group Cmcm."]}, "run_times": {"this_property": ["r²SCAN+rVV10 relaxation in a fixed cell, 8 runs (20 atoms, 72 k-points): from 12 s (1 step) to 32 s (4 steps) on 16 vCPUs (AMD EPYC), summing to 2.4 min.", "r²SCAN+rVV10 single point with band energies, 3 runs (20 atoms, 18 k-points): from 16 s (bands at 42 k-points) to 23 s (bands at 43 k-points) on 16 vCPUs (AMD EPYC), summing to 56 s.", "Together these used 54 vCPU-minutes."]}}